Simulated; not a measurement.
{"formula": "C19H14N2O3", "space_group": "P-1", "property": "spin–orbit splittings at the band edges", "method": {"name": "r²SCAN with spin–orbit coupling", "program": "dft", "known_error": "In our tests on 11 semiconductors with no atom heavier than tellurium, r²SCAN's split-off energies were typically 5% under the measured ones (in Carrier and Wei, arXiv:cond-mat/0403409), while its gaps are usually too narrow, and its spin splittings have had only one test against measurement (Sakano et al., arXiv:1205.3005)."}, "notes": ["The bands, and so the gap, were made self-consistent with spin–orbit coupling, with no atom moved.", "The crystal has an inversion, which with time reversal keeps every level twofold, so no band's spins are split.", "Coordinates of k are in the reciprocal axes of the conventional cell.", "The remaining notes are on the crystal's structure and ground state.", "In a crystal of molecules, the gap in r²SCAN+rVV10 was typically 35 to 45% narrower than by G₀W₀ in our tests."], "structure": {"cell": {"a": 5.555, "b": 11.186, "c": 11.637, "alpha": 100.14, "beta": 96.72, "gamma": 95.17}, "sites": [["C", "2i", -0.0106, 0.2006, 0.41], ["C", "2i", 0.0644, 0.8008, 0.7101], ["C", "2i", 0.0688, 0.3939, 0.851], ["C", "2i", 0.0757, 0.1406, 0.2107], ["C", "2i", 0.1854, 0.1427, 0.4483], ["C", "2i", 0.2148, 0.4632, 0.7782], ["C", "2i", 0.2698, 0.0817, 0.2511], ["C", "2i", 0.2615, 0.5231, 0.6036], ["C", "2i", 0.297, 0.7544, 0.0502], ["C", "2i", 0.294, 0.1289, 0.7969], ["C", "2i", 0.3196, 0.7395, 0.1681], ["C", "2i", 0.3266, 0.0829, 0.3709], ["C", "2i", 0.3196, 0.1155, 0.9133], ["C", "2i", 0.4174, 0.4155, 0.2356], ["C", "2i", 0.4413, 0.5232, 0.8309], ["C", "2i", 0.4346, 0.2129, 0.6301], ["C", "2i", 0.4754, 0.8254, 0.0109], ["C", "2i", 0.4909, 0.5855, 0.6486], ["C", "2i", 0.4704, 0.2007, 0.7543], ["H", "2i", 0.0343, 0.1416, 0.1176], ["H", "2i", 0.117, 0.7538, 0.5268], ["H", "2i", 0.1397, 0.7075, -0.009], ["H", "2i", 0.1823, 0.6579, 0.2951], ["H", "2i", 0.2157, 0.7546, 0.7409], ["H", "2i", 0.1353, 0.084, 0.737], ["H", "2i", 0.187, 0.523, 0.513], ["H", "2i", 0.1807, 0.0598, 0.9444], ["H", "2i", 0.2389, 0.3697, 0.1968], ["H", "2i", 0.3783, 0.0344, 0.1899], ["H", "2i", 0.4087, 0.3662, 0.4067], ["H", "2i", 0.4808, 0.0399, 0.4039], ["H", "2i", 0.4545, 0.8339, 0.919], ["H", "2i", 0.5075, 0.5209, 0.9213], ["O", "2i", 0.1441, 0.3942, 0.9541], ["O", "2i", 0.2334, 0.1412, 0.5685], ["O", "2i", 0.4355, 0.7222, 0.4166], ["N", "2i", 0.1245, 0.4622, 0.6659], ["N", "2i", 0.1451, 0.6681, 0.2095]], "relaxed_in": "r²SCAN+rVV10", "starting_structure": "a measured one from the Crystallography Open Database"}, "values": {"r²SCAN_gap_without_the_coupling_eV": 2.99, "r²SCAN_gap_with_the_coupling_eV": 2.99, "valence_top_at": "near k = (−0.42, 0.5, 0.5)", "conduction_bottom_at": "near k = (−0.42, 0.5, 0.5)", "valence_spin_splitting_meV": 0, "valence_spin_splitting_coefficient_α_eV_Å": 0, "conduction_spin_splitting_meV": 0, "conduction_spin_splitting_coefficient_α_eV_Å": 0}, "ground_state": {"method": "r²SCAN+rVV10", "program": "dft", "energy_above_hull_meV_per_atom": 209, "magnetic_order": "none"}, "notes_on_the_results": {"notes": ["Without the coupling, neither edge is a threefold level that lies clear of the other bands, so no split-off energy is given.", "The remaining notes are on the crystal's structure and ground state.", "Its volume ends 7% smaller than in the measured structure from which it began. The calculation leaves out thermal and zero-point expansion."]}, "run_times": {"this_property": ["r²SCAN single point, 2 runs (76 atoms): 6 s (16 k-points) and 41 s (63 k-points) on 16 vCPUs.", "r²SCAN single point with band energies, 2 runs (76 atoms, 16 k-points): 23 s (bands at 80 k-points) and 28 s (bands at 32 k-points) on 16 vCPUs.", "r²SCAN+SOC single point with band energies (76 atoms, 16 k-points, with a search for the band edges over many further k-points): 22 s on 16 vCPUs (AMD EPYC).", "Together these used 32 vCPU-minutes."]}}